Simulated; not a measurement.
{"material": "amorphous Hf₄₂Al₂₅La₂₁Zr₁₂ oxide", "nominal_atomic_percent": {"Al": 9.03, "Hf": 15.16, "La": 7.58, "O": 63.9, "Zr": 4.33}, "how_its_cells_were_made": "The learned potential PET-MAD-S 1.6 cooled 6 melts of about 99 atoms (starting temperature 4400 to 4500 K) at 96 to 99 K/ps, with its pressure corrected to DFT's, to 45% of their starting temperature, and then to 300 K in a few ps. VASP, in r²SCAN+rVV10 without spin, then relaxed each glass's atoms and volume at 0 K. Springs kept the hot anions from pairing. So fast a quench leaves more disorder than a real glass has, and the composition may really crystallise or unmix.", "cell": "Number 5 of 6. One cell's values scatter about the glass's.", "atoms_in_the_cell": {"Al": 9, "Hf": 15, "La": 7, "O": 64, "Zr": 5}, "structure": {"method": "A learned potential's quench, last relaxed in r²SCAN+rVV10 by our DFT code.", "cubic_cell_side_angstrom": 10.864, "positions_angstrom": {"Al": [[3.75, 6.75, 3.22], [4.21, 9.83, 2.26], [10.1, 3.11, 1.26], [7.84, 10.11, 8.95], [6.63, 8.1, 2.94], [4.66, 2.02, 5.4], [5.7, 8.33, 10.78], [1.12, 10.62, 2.02], [5.54, 4.58, 3.7]], "Hf": [[0.45, 3.61, 6.59], [8.67, 10.86, 1.47], [9.65, 4.81, 8.97], [4.66, 4.89, 0.37], [3.83, 2.9, 8.1], [6.4, 5.36, 8.77], [10.47, 1.04, 4.61], [10.3, 9.52, 6.71], [1.29, 6.56, 5.52], [2.18, 8.82, 7.99], [2.33, 5.76, 8.99], [1.04, 5.68, 1.2], [3.41, 0.42, 10.62], [5.41, 1.71, 2.38], [8.07, 3.11, 3.88]], "La": [[8.26, 6.42, 5.79], [7.21, 10.36, 4.97], [10.22, 8.14, 10.02], [0.16, 1.12, 9.57], [7.86, 2.27, 7.14], [2.19, 3.04, 3.63], [8.04, 5.7, 1.22]], "O": [[6.01, 3.23, 8.42], [0.86, 3.76, 1.53], [5.59, 10.66, 3.12], [6.61, 3.51, 2.53], [9.51, 3.04, 5.36], [8.93, 8.95, 8.11], [0.25, 9.93, 4.54], [1.42, 4.64, 5.13], [4.72, 1.24, 7.04], [4.52, 3.05, 3.74], [8.05, 6.94, 3.31], [1.55, 10.28, 6.62], [2.8, 7.77, 4.75], [8.0, 4.66, 7.7], [6.48, 1.88, 4.98], [4.96, 5.56, 2.23], [2.22, 6.06, 2.72], [3.52, 0.82, 4.68], [6.99, 1.17, 1.13], [10.44, 9.71, 1.93], [1.76, 7.67, 9.56], [7.02, 4.66, 4.76], [9.95, 1.43, 0.86], [3.4, 9.93, 9.08], [2.96, 6.84, 7.31], [3.81, 3.36, 6.2], [2.76, 5.51, 0.14], [4.73, 8.16, 2.83], [6.27, 8.12, 4.86], [8.39, 6.28, 9.66], [1.91, 4.02, 8.0], [5.13, 1.01, 9.6], [5.38, 6.65, 10.21], [9.43, 0.45, 6.28], [9.28, 3.94, 2.57], [4.48, 9.5, 0.54], [2.45, 9.72, 2.82], [6.61, 4.37, 10.62], [3.73, 0.81, 1.73], [10.29, 6.92, 1.46], [4.75, 2.86, 0.63], [2.53, 1.76, 9.31], [9.34, 3.86, 10.73], [10.13, 2.91, 8.16], [6.99, 10.62, 7.32], [0.4, 9.85, 8.7], [9.0, 8.66, 5.31], [8.75, 9.96, 10.56], [6.3, 9.28, 9.39], [4.05, 9.26, 6.56], [4.21, 4.74, 9.05], [6.07, 6.59, 7.2], [1.07, 2.02, 5.52], [10.63, 6.81, 4.37], [1.51, 10.86, 0.33], [4.5, 5.83, 4.6], [8.0, 9.44, 2.87], [0.58, 7.86, 6.89], [7.96, 1.17, 9.25], [6.83, 7.86, 1.17], [8.74, 1.13, 3.46], [0.84, 1.22, 2.97], [0.41, 5.61, 9.93], [10.51, 5.45, 7.05]], "Zr": [[2.53, 10.0, 4.92], [6.55, 2.28, 10.27], [5.1, 10.42, 8.02], [9.75, 8.26, 3.3], [4.71, 7.32, 5.96]]}}, "density": {"method": "The volume that VASP's r²SCAN+rVV10 gave after the learned potential's quench.", "known_error": "It was 4% from the measured density (root mean square) in 45 oxide glasses and dense films.", "g_per_cm3": 6.96}, "thermal_conductivity": {"method": "Calculated by the harmonic theory of Allen and Feldman, in r²SCAN+rVV10 without spin, by our plane-wave PAW DFT code. That relaxed the cell's atoms again at its volume, to 0.003 eV/Å, and found its force constants by perturbation theory, at 500 eV and Γ. They were interpolated to 4×4×4 wavevectors, with the long-ranged forces of the Born charges. A mode's diffusivity sums its couplings to the others by the heat flux, and we gave that sum's delta function a Gaussian's standard deviation of 1.2 meV, which is four spacings of the lower half of the modes. The modes have Bose–Einstein statistics, and the structure is frozen at every temperature. Anharmonicity, the long free paths of sound waves, any electrons' heat and a film's interfaces are left out.", "known_error": "It usually reads low, and it failed its check on films. For about 55 bulk oxide glasses at room temperature, it gave a median 0.8 of the measured value, and 0.65 to 1.1 for eight in ten. About a quarter of those were measured as diffusivities, which we multiplied by our own heat capacities. For 19 oxide and nitride films the median was 0.8 too, but that range was 0.5 to 1.6, and it predicted the changes between one laboratory's films no better than assuming none. In–Zn and In–Ga–Zn oxides read 0.45 to 0.75, and no oxide of Hf or Zr could be checked. Other temperatures are nearly unchecked, and the cold values can be much lower still, as Si₃N₄'s was at 100 K.", "at_300_k_w_per_m_k": 0.82, "along_x_y_and_z_at_300_k_w_per_m_k": [0.786, 0.808, 0.867], "by_temperature_w_per_m_k": {"100 K": 0.379, "150 K": 0.54, "200 K": 0.664, "250 K": 0.755, "300 K": 0.82, "400 K": 0.903, "500 K": 0.949, "600 K": 0.977}}, "dielectric_response": {"method": "Perturbation theory in r²SCAN+rVV10 by our DFT code, on a shifted 2×2×2 mesh, with the ions' part from the harmonic modes at Γ. One soft mode can dominate that part in a cell.", "known_error": "These weren't themselves checked against measurements. In 356 oxide cells both constants were a median 2% above those of a method in VASP, whose static constant erred by about 25% against measured oxides. That one was 1.6 to 1.8 times too high for five of nine films with much La or Zr, and only 0.4 to 0.6 of the four highest measured constants, those of Nb₂O₅, SrTa₂O₆, LaLuO₃ and a bismuth borate.", "electronic_dielectric_constant": 4.03, "static_dielectric_constant": 18.7, "mean_born_charges_e": {"Al": 3.02, "Hf": 4.8, "La": 4.2, "O": -2.39, "Zr": 4.91}}, "run_times": ["r²SCAN+rVV10 relaxation, perturbation theory with a field and Allen–Feldman sums in our DFT code (100 atoms): 675 s on 16 vCPUs (AMD EPYC)."]}